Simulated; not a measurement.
{"formula": "Ba2SrCaAu", "space_group": "P4/mmm", "property": "plasma frequency and Fermi velocity", "method": {"name": "r²SCAN", "program": "The DFT code and BoltzTraP2 26.3.1", "known_error": "In our tests on 28 metals, its plasma frequencies missed the measured ones by 13% in the median and were mostly too high, most of all in the magnets Fe and FeSn, at 1.7 and 2.6 times the measured."}, "notes": ["BoltzTraP2 interpolated the bands from 528 irreducible k-points. The sums over the Fermi surface are at 300 K, without spin–orbit coupling. The plasma frequency is Drude's, unscreened. All electrons are taken to have one mean free path λ, which isn't calculated. Correlations that make electrons heavier are left out."], "values": {"plasma_frequency_eV": 2.53, "rms_fermi_velocity_1e5_m_per_s": 4.32, "resistivity_times_mean_free_path_1e-16_ohm_m2": 36.0, "lowest_plasma_frequency_eV": 2.37, "highest_plasma_frequency_eV": 2.61, "resistivity_times_mean_free_path_along_best_axis_1e-16_ohm_m2": 34.2, "resistivity_times_mean_free_path_along_worst_axis_1e-16_ohm_m2": 40.3}, "structure": {"cell": {"a": 6.413, "c": 6.235}, "sites": [["Ba", "2e", 0, 0.5, 0.5], ["Sr", "1a", 0, 0, 0], ["Ca", "1c", 0.5, 0.5, 0], ["Au", "1b", 0, 0, 0.5]], "relaxed_in": "r²SCAN", "starting_structure": "a calculated one from the Alexandria database"}, "ground_state": {"method": "r²SCAN", "program": "dft", "energy_above_hull_meV_per_atom": 70, "magnetic_order": "none"}, "notes_on_the_results": {"notes": ["The plasma frequency is 2.61 eV in the ab plane and 2.37 along c, with a root mean square of 2.53. On their own k-mesh, these sums have 0.67 states per eV and atom at the Fermi level.", "The resistivity times λ is 34.2 × 10⁻¹⁶ Ω m² in the ab plane and 40.3 along c, with a harmonic mean of 36.0."]}, "run_times": {"this_property": ["r²SCAN single point with band energies, 2 runs (5 atoms, 180 k-points): 28 s (bands at 42 k-points) and 29 s (bands at 96 k-points) on 4 vCPUs (Intel Xeon).", "r²SCAN single point with band energies, 5 runs (5 atoms, 180 k-points): from 9 s (bands at 210 k-points) to 14 s (bands at 320 k-points) on 16 vCPUs (Intel Xeon), summing to 58 s.", "BoltzTraP2, band interpolation and Boltzmann transport, 4 runs (5 atoms): from 3 s (6 bands, 42 irreducible k-points) to 3 s (7 bands, 528 irreducible k-points) on 4 vCPUs (AMD EPYC), summing to 12 s.", "Together these used 20 vCPU-minutes."]}}